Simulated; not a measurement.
{"title": "AsH₃ forming from AsH₂ and a neighbouring AsH, on bare GaAs(110) (after 3 HCl)", "sort": "an anion's removal by a neighbour's proton", "process": "chemical etching, by neutral molecules or atoms in a vacuum, with no ions, light or solvent", "equation": "*AsH₂ + *AsH → *As + AsH₃(g)", "notation": "A star marks an atom that is bound to the rest of the solid, a dot a dangling bond, and (g) one molecule or atom in the gas.", "surface": "bare GaAs(110). The surface had already been through *Ga + *As + HCl(g) → *Ga–Cl + *As–H. Then came *Ga + *AsH + HCl(g) → *Ga–Cl + *AsH–H. Then came *Ga + *As + HCl(g) → *Ga–Cl + *As–H. Each earlier step gave the lowest such product that a search found, whatever its barrier. Their halogens were then tried in other places nearby, which gave no form over 0.1 eV lower.", "series": [{"series": "An anion takes a neighbour's proton and leaves (the earlier steps: 3 × HCl)", "what_changes": "the surface and its site", "here": "bare GaAs(110); AsH₂"}], "method": {"slab": "The slab was cut from the bulk crystal, with 5 atomic layers and a bare, relaxed back. The lowest 2 are held. For this record DFT relaxed all but the 24 held atoms of the slab's 66 (Ga₃₀As₃₀H₃Cl₃), in a periodic cell of 11.98 by 11.30 Å at 90° (1.35 nm²) that is 22.5 Å high. The cell's sides and the held atoms' places were set beforehand, with our DFT code, another plane-wave PAW code.", "dft": "Plane-wave PAW DFT in VASP 6.6.1, with a cutoff of 500 eV, a 2×2 mesh of k-points shifted from Γ by 0.5 and 0.5 of a step, Gaussian smearing of 0.01 eV and a dipole correction. Each gas is one molecule in a box, at the same cutoff. The PAW datasets are VASP's As_GW, As_d, Cl_h, Ga_d and H_GW, whose projectors are applied in real space on slabs. Of an element's two, the one with the d shell as valence is for its atoms in the bonds that the search named, those that leave, those bound to N, O or F before the step, and a gas's. Structures were converged on r²SCAN+rVV10's own forces, to 0.045 eV/Å unless a doubt says otherwise, by our optimiser, in which a learned potential only chooses the next point. Each energy is then a single point from a fresh start, with its total moment held at a whole number. Where a closed shell on a slab had orbitals that polarise easily, or a narrow gap, a start with opposed moments was tried too, and a triplet if that won, if the gap was narrow or, in r²SCAN+rVV10, if one atom had filled and empty levels close together. A molecule with a small gap was tried at other total moments. Other methods began from r²SCAN+rVV10's moments, and on a slab kept an open shell's total. The lowest state is given, and that search can miss a lower one. The values in HSE06-D3(BJ), rev-vdW-DF2 and RPBE are such single points on r²SCAN+rVV10's structures, and not those methods' own minima or saddles. RPBE has no dispersion term, so can put a state that dispersion binds, as it does a large adsorbed molecule, far too high. Short launches in RPBE start each run, seed its spins, and print the charges of r²SCAN+rVV10's orbitals, which they then hold still. Their energies and forces, of which VASP can warn, aren't used. HSE06's exact exchange is on VASP's coarser grid (PRECFOCK = Fast), which by an estimate puts about 1% of such cases off by 0.02 to 0.05 eV, or over 10% of a small value.", "search": "Paths were searched with the potential PET-MAD (PET-MAD-S 1.6, learned from r²SCAN without spin), with D3(BJ) added. From 1 choice of reacting atoms it relaxed 96 poses with the bonds half made, tried to climb from 2 of them to saddles, and drove the bonds from 10 other starts, and found 11 paths, repeats included. 3 of the lowest paths were then tried in DFT. The record gives the lowest, preferring those without side reactions. Each saddle has a negative curvature in DFT, and was followed down on both sides. A lower path, or another reaction altogether, may exist. Beside those counts, a second search from 21 new starts, with another learned potential, offered DFT two further paths. The path that is given came from it. The lowest product was also sought by a second search, from new starts.", "zero_point_terms": "They are harmonic, from the vibrations of 14 atoms at and around the reacting bonds, with all the others held. DFT's are from central differences of 0.03 Å, which soften the turning of an X–H, so that a free H₂'s or HF's reads up to about 200i cm⁻¹. "}, "known_errors": ["This sort of step hasn't been checked against measurements. Where 17 saddles from the same search were set against experiments, mostly for small molecules on silicon and metals, r²SCAN+rVV10's energy from the gas was off by 0.38 eV on average (70% of their mean size), and too low in 16. These checks, and any counts of repeated searches, are from calculations in our DFT code, another code. The quickest 26 of 28 steps that were searched afresh in both codes had the same sort of outcome, though in one a search found only a part of the path. Their r²SCAN+rVV10 barriers and other energies differed by a mean 0.018 eV (under 2%), and by at most 0.05 eV but for two reaction energies (0.13 and 0.28 eV), whose searches probably found different products. The other 2 weren't compared.", "In a random 44 steps with a whole barrier, a harder search from another seed moved that by a mean 0.04 eV (3%), and lowered no highest saddle by over 0.05 eV, but in two it found only a barrier 0.3 or 0.5 eV (5 or 48%) higher. Of eight with a partial or stray path, it lowered one by 1.05 eV (75% of those barriers' mean). Of 11 with no barrier, it gave a saddle in one. ", "Energies are electronic ones, extrapolated to no smearing, with no zero-point, thermal or entropy terms and no spin–orbit coupling. They hold for this slab and coverage, and the slab's size wasn't varied for this case.", "A surface that earlier steps prepared may not be in its lowest form. "], "reacting_bonds": {"mechanism_searched": "A proton moves from AsH to AsH₂, which leaves as AsH₃.", "site_and_mechanism": "directly", "bonds_to_form": ["As55–H66"], "bonds_to_break": ["As59–H66"], "bonds_free_to_break_or_stay": ["As55–Ga40", "As55–Ga49"]}, "outcome": "One saddle was found on the path. The step's largest rise is from the surface before the step to the products apart. ", "values": [{"quantity": "barrier"}, {"quantity": "reverse barrier"}, {"quantity": "largest rise", "definition": "Each method's own largest rise from one state to a later one, between the reactants and the products, among the states that it calculated. In r²SCAN+rVV10 it's from the surface before the step to the products apart. In r²SCAN+rVV10 its surface after the step lies 1.17 eV above the lowest product found, so a better way to the gas may need up to that much less.", "eV": {"r²SCAN+rVV10": 1.91, "HSE06-D3(BJ)": 2.23, "rev-vdW-DF2": 1.52, "RPBE": 1.38}, "agreement": "The slab's 3 methods with dispersion span 0.71 eV, or 37% of r²SCAN+rVV10's value.", "zero_point_term_to_add_eV": {"r²SCAN+rVV10": -0.06}}, {"quantity": "reaction energy", "definition": "The energy of the products apart less that of the surface before the step. It's negative where the step releases energy. The surface after was relaxed from this path's end, and may not be in its lowest form.", "eV": {"r²SCAN+rVV10": 1.91, "HSE06-D3(BJ)": 2.23, "rev-vdW-DF2": 1.52, "RPBE": 0.67}, "agreement": "The slab's 3 methods with dispersion agree on the sign, and span 0.71 eV, or 37% of r²SCAN+rVV10's value. RPBE, without dispersion, has the same sign as r²SCAN+rVV10.", "zero_point_term_to_add_eV": {"r²SCAN+rVV10": -0.06}}, {"quantity": "reaction energy to the lowest product found", "definition": "The same equation's energy, to the lowest product of a separate search over sites and conformers, which a learned potential proposed and DFT relaxed. No path to that product was calculated. This case's series take this value. Its route or site: directly. In it Ga40 is bonded to Cl65, As44, As46 and As34; Ga49 is bonded to Cl63, As59, As43 and Cl65; As59 is bonded to Ga49, Ga53 and Ga38. The lowest product also has Ga40–Cl65, Ga49–Cl63, Ga49–Cl65, Ga51–Cl61 and Ga51–Cl65 formed, and Ga49–Cl61, Ga51–Cl63 and Ga53–Cl65 parted, which its energy includes.", "eV": {"r²SCAN+rVV10": 0.74, "HSE06-D3(BJ)": 1.02, "rev-vdW-DF2": 0.46, "RPBE": -0.21}, "agreement": "The slab's 3 methods with dispersion agree on the sign, and span 0.56 eV, or 76% of r²SCAN+rVV10's value. RPBE, without dispersion, has the opposite sign to r²SCAN+rVV10."}, {"quantity": "reaction energy before anything leaves", "definition": "The energy of the path's end less that of the surface before the step.", "eV": {"r²SCAN+rVV10": 1.07, "HSE06-D3(BJ)": 1.16, "rev-vdW-DF2": 0.89, "RPBE": 0.84}, "agreement": "The slab's 3 methods with dispersion agree on the sign, and span 0.27 eV, or 25% of r²SCAN+rVV10's value. RPBE, without dispersion, has the same sign as r²SCAN+rVV10.", "zero_point_term_to_add_eV": {"r²SCAN+rVV10": -0.01}}, {"quantity": "desorption energy of what leaves", "definition": "The energy of the products apart less that of the path's end. It includes the surface's relaxation afterwards, and no barrier to it was searched for. In r²SCAN+rVV10 its surface after the step lies 1.17 eV above the lowest product found, so a better way to the gas may need up to that much less.", "eV": {"r²SCAN+rVV10": 0.83, "HSE06-D3(BJ)": 1.07, "rev-vdW-DF2": 0.63, "RPBE": -0.17}, "agreement": "The slab's 3 methods with dispersion agree on the sign, and span 0.44 eV, or 53% of r²SCAN+rVV10's value. RPBE, without dispersion, has the opposite sign to r²SCAN+rVV10.", "zero_point_term_to_add_eV": {"r²SCAN+rVV10": -0.06}}], "states": {"about": "All of these are r²SCAN+rVV10's, unless a key names another method. An atom's number is its place in the cell, and a bonded neighbour is any atom within about 1.3 times the sum of the covalent radii, which at a saddle can be a mere contact. Energies count from the surface before the step, with any arriving gas far away. An imaginary wavenumber is from DFT's curvature along a direction that the optimiser's model gave, so its size is roughly a lower limit. Stiff vibrations are the harmonic ones above 1300 cm⁻¹, of the atoms around the reacting bonds alone. A slab's gap and edges are those of the whole thin slab at its k-points, surface states and underside included, so they aren't the material's own. Those points omit Γ, so they can overstate even the slab's gap, and serve only to compare states. Where a molecule has no bound empty level, its LUMO is a state of its box. The dipole is the whole cell's, and is positive where its positive end is on top. Bader's charges are from VASP's smooth valence density, in basins that critic2 found, and in tests lay up to 0.23 e from those of our DFT code (about 6% of Si's, and 10% of H's). ", "in_order": [{"state": "the surface before the step", "is": "a minimum", "energy_eV": 0.0, "lengths_Å": {"As55–H66": 3.86, "As59–H66": 1.51, "As55–Ga40": 2.48, "As55–Ga49": 2.48}, "stiff_vibrations_per_cm": [2146, 2189, 2213], "bonded_neighbours_Å": {"Ga40": "As46 2.41, As44 2.43, As34 2.44, As55 2.48", "Ga49": "Cl61 2.15, As43 2.43, As59 2.44, As55 2.48", "As55": "H62 1.51, H64 1.51, Ga40 2.48, Ga49 2.48", "As59": "H66 1.51, Ga49 2.44, Ga38 2.45, Ga53 2.45", "H66": "As59 1.51"}, "bader_charges_e": {"Ga40": 0.73, "Ga49": 1.0, "As55": 0.19, "As59": -0.28, "H66": -0.19}, "gap_eV": {"r²SCAN+rVV10": 1.7, "HSE06-D3(BJ)": 2.07}, "band_edges_from_the_vacuum_eV": {"r²SCAN+rVV10": {"highest_filled": -6.07, "lowest_empty": -4.37}, "HSE06-D3(BJ)": {"highest_filled": -6.28, "lowest_empty": -4.21}}, "dipole_e_Å": -0.42}, {"state": "the path's start", "is": "a minimum", "energy_eV": 0.0, "lengths_Å": {"As55–H66": 3.84, "As59–H66": 1.51, "As55–Ga40": 2.48, "As55–Ga49": 2.49}}, {"state": "the saddle", "is": "a saddle", "energy_eV": 1.61, "lengths_Å": {"As55–H66": 1.91, "As59–H66": 1.76, "As55–Ga40": 2.51, "As55–Ga49": 3.38}, "angles_deg": {"As59–H66–As55": 149, "Ga40–As55–H66": 114, "Ga49–As55–H66": 48}, "imaginary_wavenumber_per_cm": 746, "stiff_vibrations_per_cm": [2147, 2191], "bonded_neighbours_Å": {"Ga40": "As46 2.43, As44 2.44, As34 2.46, As55 2.51", "Ga49": "Cl61 2.14, As43 2.37, As59 2.38", "As55": "H62 1.51, H64 1.52, H66 1.91, Ga40 2.51", "As59": "H66 1.76, Ga49 2.38, Ga38 2.44, Ga53 2.53", "H66": "As59 1.76, As55 1.91"}, "bader_charges_e": {"Ga40": 0.72, "Ga49": 0.94, "As55": 0.28, "As59": -0.51, "H66": 0.02}, "gap_eV": {"r²SCAN+rVV10": 1.66, "HSE06-D3(BJ)": 2.02}, "dipole_e_Å": -0.43}, {"state": "the path's end", "is": "a minimum", "energy_eV": 1.07, "lengths_Å": {"As55–H66": 1.5, "As59–H66": 3.28, "As55–Ga40": 2.66, "As55–Ga49": 3.62}, "stiff_vibrations_per_cm": [2168, 2222, 2241], "bonded_neighbours_Å": {"Ga40": "As44 2.41, As46 2.41, As34 2.43, As55 2.66", "Ga49": "Cl61 2.16, As59 2.36, As43 2.41", "As55": "H66 1.50, H62 1.51, H64 1.51, Ga40 2.66", "As59": "Ga49 2.36, Ga38 2.43, Ga53 2.48", "H66": "As55 1.50"}, "bader_charges_e": {"Ga40": 0.72, "Ga49": 0.9, "As55": 0.64, "As59": -0.57, "H66": -0.18}, "gap_eV": {"r²SCAN+rVV10": 1.7, "HSE06-D3(BJ)": 2.06}, "dipole_e_Å": -0.42}, {"state": "the surface after the step", "is": "a minimum", "bonded_neighbours_Å": {"Ga40": "As46 2.38, As44 2.38, As34 2.40", "Ga49": "Cl61 2.14, As59 2.36, As43 2.42", "As59": "Ga49 2.36, Ga38 2.42, Ga53 2.48"}, "bader_charges_e": {"Ga40": 0.67, "Ga49": 0.92, "As59": -0.55}, "gap_eV": {"r²SCAN+rVV10": 1.67, "HSE06-D3(BJ)": 2.05}, "band_edges_from_the_vacuum_eV": {"r²SCAN+rVV10": {"highest_filled": -6.36, "lowest_empty": -4.69}, "HSE06-D3(BJ)": {"highest_filled": -6.57, "lowest_empty": -4.52}}, "dipole_e_Å": -0.65}, {"state": "the leaving gas", "is": "a molecule of AsH₃", "lengths_Å": {"As55–H66": 1.52}, "stiff_vibrations_per_cm": [2181, 2198, 2200], "bonded_neighbours_Å": {"As55": "H62 1.52, H64 1.52, H66 1.52", "H66": "As55 1.52"}, "bader_charges_e": {"As55": 0.73, "H66": -0.24}, "homo_lumo_gap_eV": {"r²SCAN+rVV10": 6.76, "HSE06-D3(BJ)": 6.84}}]}, "structures": {"about": "Positions in Å of the reacting groups and the atoms that hold them, with the vacuum along +z. The minima and saddles are r²SCAN+rVV10's. The slab is periodic in its plane, so two bonded atoms may be printed a cell apart.", "the path's start": "As34 5.99 1.40 10.21; Ga38 1.99 2.84 12.17; Ga40 6.00 2.92 12.12; As43 4.00 -1.46 12.25; As44 3.97 4.25 12.18; As46 8.04 4.20 12.22; Ga49 3.88 -0.12 14.28; Ga53 -0.15 0.06 14.25; As55 5.63 1.65 14.22; As59 1.94 1.34 14.10; Cl61 4.01 -1.19 16.14; H62 5.19 2.70 15.21; H64 6.91 1.28 14.93; H66 1.99 2.23 15.33", "the saddle": "As34 5.99 1.40 10.26; Ga38 2.01 2.77 12.21; Ga40 6.00 2.89 12.21; As43 4.00 -1.55 12.14; As44 3.97 4.24 12.16; As46 8.05 4.20 12.21; Ga49 3.33 -0.39 14.09; Ga53 -0.13 0.15 14.32; As55 5.45 2.21 14.56; As59 1.98 1.56 14.33; Cl61 4.12 -1.07 15.96; H62 5.86 3.53 15.17; H64 6.42 1.34 15.32; H66 3.57 2.01 14.90", "the path's end": "As34 5.99 1.38 10.24; Ga38 1.97 2.71 12.29; Ga40 5.98 3.00 12.05; As43 3.98 -1.45 12.22; As44 3.92 4.23 12.19; As46 8.06 4.22 12.20; Ga49 3.33 -0.23 14.19; Ga53 0.01 0.20 14.24; As55 5.98 2.20 14.58; As59 1.97 1.68 14.49; Cl61 4.11 -1.14 15.97; H62 7.18 2.74 15.31; H64 5.89 0.86 15.26; H66 4.89 2.91 15.34"}, "run_times": ["search for the lowest product with the learned potential PET-MAD and D3(BJ), 4 runs (62 to 66 atoms): 91 to 169 s each on 16 vCPUs (AMD EPYC, Intel Xeon).", "r²SCAN+rVV10 relaxation in VASP, with the learned potential PET-MAD choosing the steps, 14 runs (60 to 66 atoms): 529 to 1,644 s each on 32 vCPUs (AMD EPYC, Intel Xeon).", "r²SCAN+rVV10 single point in VASP, after a rough start in RPBE, 18 runs (60 to 66 atoms): 387 to 3,330 s each on 32 vCPUs (AMD EPYC, Intel Xeon).", "r²SCAN+rVV10 relaxation of a molecule in VASP, with the learned potential PET-MAD choosing the steps, 3 runs (2 to 4 atoms): 57 to 141 s each on 8 vCPUs (AMD EPYC, Intel Xeon).", "r²SCAN+rVV10 single point of a molecule in VASP, after a rough start in RPBE, 3 runs (2 to 4 atoms): 91 to 110 s each on 8 vCPUs (AMD EPYC, Intel Xeon).", "relaxations with the learned potential PET-MAD and D3(BJ), 3 runs (62 to 66 atoms): 61 to 294 s each on 8 vCPUs (AMD EPYC).", "search for the step's paths with the learned potential PET-MAD and D3(BJ) (66 atoms): 624 s on 16 vCPUs (AMD EPYC).", "starts for a second search with the learned potential PET-MAD and D3(BJ) (66 atoms): 159 s on 8 vCPUs (AMD EPYC).", "searches for saddles and their ends with a learned potential, and not DFT (66 atoms): 42 s on one shared H100.", "single points on a second search's paths with the learned potential PET-MAD and D3(BJ) (66 atoms): 80 s on 4 vCPUs (AMD EPYC).", "r²SCAN+rVV10 search for saddles and their ends in VASP, with the learned potential PET-MAD choosing the steps (66 atoms): 10,996 s on 32 vCPUs (AMD EPYC).", "first guesses at the step's saddles with the learned potential PET-MAD and D3(BJ) (66 atoms): 308 s on 16 vCPUs (AMD EPYC).", "relaxations with a learned potential, and not DFT (62 atoms): 5 s on one shared H100.", "checks of the proposed structures with the learned potential PET-MAD and D3(BJ) (66 atoms): 35 s on 8 vCPUs (AMD EPYC).", "rev-vdW-DF2 single point in VASP, after a rough start in RPBE, 5 runs (62 to 66 atoms): 256 to 855 s each on 32 vCPUs (AMD EPYC, Intel Xeon).", "RPBE single point in VASP, after a rough start in RPBE, 5 runs (62 to 66 atoms): 288 to 505 s each on 32 vCPUs (AMD EPYC).", "HSE06-D3(BJ) single point in VASP, after a rough start in RPBE, 5 runs (62 to 66 atoms): 2,276 to 3,598 s each on 32 vCPUs (AMD EPYC, Intel Xeon).", "rev-vdW-DF2 single point of a molecule in VASP, after a rough start in RPBE (4 atoms): 37 s on 8 vCPUs (Intel Xeon).", "RPBE single point of a molecule in VASP, after a rough start in RPBE (4 atoms): 18 s on 8 vCPUs (Intel Xeon).", "HSE06-D3(BJ) single point of a molecule in VASP, after a rough start in RPBE (4 atoms): 23 s on 8 vCPUs (Intel Xeon).", "r²SCAN+rVV10 force constants by finite differences in VASP, 4 runs (62 to 66 atoms): 10,731 to 15,913 s each on 32 vCPUs (AMD EPYC).", "r²SCAN+rVV10 force constants by finite differences in VASP (4 atoms): 602 s on 8 vCPUs (Intel Xeon)."]}